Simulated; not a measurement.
{"formula": "PbZrO3", "space_group": "Amm2", "property": "core-level binding energy in X-ray photoemission", "of": {"line": "O 1s"}, "method": {"name": "HSE06 without the valence electrons' spin–orbit coupling, with a core electron taken out of one atom in a supercell of 40 atoms, and the valence electrons relaxed (ΔSCF)", "program": "dft", "known_error": "In our tests without moments, this calculation in HSE06 missed 25 measured lines of B to Ti by 0.45 eV on average, mostly on the low side."}, "notes": ["The hole leaves the supercell charged. The DFT code adds 0.45 eV for its periodic images, with the electrons' permittivity of 5.3 to 5.7 that it gives in r²SCAN.", "Counted from the valence band's top, an energy tells as much of that top as of the atom's charge, and a spectrum that is counted from the Fermi level would lie higher.", "The sites of O are numbered as the structure lists them, and a value without a site is the mean over its atoms.", "The energies are the calculation's own, with no measured line to set their scale. In the supercell, the DFT code's search for a lower state of the electrons was off. Satellites, vibrations and surfaces are left out.", "The remaining notes are on the crystal's structure and ground state.", "A real form can lie above another if it is made at high pressure or temperature. DFT can also misrank two forms, as r²SCAN puts rutile above anatase, and hcp Co above bcc.", "The gap in r²SCAN is typically 20 to 30% too narrow, by our tests.", "With spin–orbit coupling a gap in r²SCAN is usually too narrow, so it needn't be nearer the real one than the gap without."], "caution": "The crystal's structure or ground state is in some doubt; see the notes after the results.", "structure": {"cell": {"a": 4.134, "b": 5.894, "c": 6.024}, "sites": [["Pb", "2a", 0, 0, 0], ["Zr", "2b", 0.5, 0, 0.4408], ["O", "2a", 0, 0, 0.389], ["O", "4e", 0.5, 0.2342, 0.1516]], "relaxed_in": "r²SCAN", "starting_structure": "a calculated one from the Materials Project"}, "values": {"binding_energy_from_the_valence_band_top_eV": 526.66, "binding_energy_from_the_valence_band_top_by_site_eV": {"O1": 526.92, "O2": 526.54}, "counted_from": "the valence band's top"}, "ground_state": {"method": "r²SCAN", "program": "dft", "energy_above_hull_meV_per_atom": 41, "magnetic_order": "none"}, "notes_on_the_results": {"notes": ["The same calculation in plain r²SCAN gives a mean of 527.79 eV. Part of that difference is the core's own, and alike in all of the element's crystals.", "The remaining notes are on the crystal's structure and ground state.", "Another structure of this formula, a measured one (COD 2003071) in space group Pbam, lies 8 meV per atom below the crystal."]}, "run_times": {"this_property": ["HSE06 single point (5 atoms, 72 k-points): 9 s on 16 vCPUs (AMD EPYC).", "r²SCAN DFPT permittivity and Born charges with their ground state (5 atoms, 128 k-points, further k-points of its own for the field's response): 14 s on 4 vCPUs (AMD EPYC).", "pydefect, image-charge correction: 2 s on 4 vCPUs (AMD EPYC).", "HSE06 ΔSCF core-level binding energy from a ground state and a spin-polarised core-hole run, 2 runs (40 atoms, 9 k-points): 7.8 to 12 min each on 16 vCPUs (AMD EPYC).", "r²SCAN single point (5 atoms, 72 k-points): 5 s on 4 vCPUs (AMD EPYC).", "r²SCAN ΔSCF core-level binding energy from a ground state and a spin-polarised core-hole run, 2 runs (40 atoms, 9 k-points): 25 to 37 s each on 16 vCPUs (AMD EPYC).", "Together these used 5.5 vCPU-hours."]}}